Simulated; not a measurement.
{"formula": "BaAu2S2", "space_group": "I4_1/amd", "property": "large polarons", "method": {"name": "r²SCAN+rVV10, by Fröhlich's model and Feynman's solution of it, from the band masses, the Born charges and the vibrations at Γ, with the response to a field in r²SCAN", "program": "dft", "known_error": "In our tests on six simple semiconductors and halides, the electrons' coupling lay within 20% of the value that follows from measurements in five (listed by Devreese, arXiv:cond-mat/0004497) and was half of it in CuCl (whose measured phonon we took from memory), and holes, edges of d or f bands and compounds of Pb, Bi or Po weren't tested."}, "notes": ["Spin–orbit coupling is left out. Where the edge is made of the p, d or f levels of Au, it can change a mass severalfold, and the other values change with the mass.", "Masses are in electron masses, at the polar phonons' energy from each band edge, and α is the Fröhlich coupling. The model leaves out short-range forces, which can trap a carrier whatever its α.", "Here k is in the reciprocal vectors of the cell that is given.", "The remaining notes are on the crystal's structure and ground state.", "The gap in r²SCAN+rVV10 is typically 20 to 30% too narrow, by our tests."], "caution": "Some of these results are doubtful; see the notes after them.", "values": {"electron_frohlich_coupling": null, "electron_polaron_binding_meV": null, "electron_polaron_mass_m_e": null, "hole_frohlich_coupling": null, "hole_polaron_binding_meV": null, "hole_polaron_mass_m_e": null, "mean_longitudinal_polar_phonon_meV": null}, "structure": {"origin_choice": 2, "cell": {"a": 6.411, "c": 12.801}, "sites": [["Ba", "4a", 0, 0.75, 0.125], ["Au", "8d", 0, 0, 0.5], ["S", "8e", 0, 0.25, 0.1201]], "relaxed_in": "r²SCAN+rVV10", "starting_structure": "a measured one from the Crystallography Open Database"}, "ground_state": {"method": "r²SCAN+rVV10", "program": "dft", "energy_above_hull_meV_per_atom": 0, "magnetic_order": "none"}, "notes_on_the_results": {"notes": ["A polar vibration is so soft that the coupling depends on small errors in the forces. The lowest polar one lies at 28 cm⁻¹, and its kinetic energy is 70% Au and 22% Ba. Adding (2.5 meV)² to the square of each vibration's energy changes the coupling by more than our limit of 8%.", "ε∞ is 5.95 and ε₀ is 13.1, and 1/ε∞ − 1/ε₀, as a mean over directions, is 0.0909. The longitudinal polar modes that screen most lie between 4 and 42 meV. One mean stands for them only roughly. Of all this, only ε∞ counts as a value.", "Electrons, at the zone-boundary point k = (0, 0, 1): the conductivity mass is 0.43, and α uses ⟨√m⟩² = 0.46, over 2 bands. Summed over the polar modes, α is 2.22, and with a mean phonon of 12 meV the length √(ħ/2mω) is 25.9 Å. The polaron is bound by 28.2 meV, and its mass is 0.68. The bands' mixing, which is left out, would make the polaron heavier. By direction and band, the masses run from about 0.27 to 1.3 or more, so one mass stands for them only roughly. None of these numbers for the electrons counts as a value, since they rest on that soft vibration.", "Holes, at the zone-boundary point k = (0, 0, 1): the conductivity mass is 0.78, and α uses ⟨√m⟩² = 0.80, over 2 bands. Summed over the polar modes, α is 2.84, and with a mean phonon of 13 meV the length √(ħ/2mω) is 19.3 Å. The polaron is bound by 37.6 meV, and its mass is 1.5. The bands' mixing, which is left out, would make the polaron heavier. None of these numbers for the holes counts as a value, since they rest on that soft vibration, and since in r²SCAN+rVV10 another valley at Γ, or a flat stretch of the band, lies within 0.05 eV of their edge, and the model leaves that out."]}, "run_times": {"this_property": ["r²SCAN+rVV10 finite-difference Γ-point phonons with their ground state (10 atoms, 75 k-points): 33 s on 16 vCPUs (AMD EPYC).", "r²SCAN DFPT permittivity and Born charges with their ground state (10 atoms, 75 k-points, 75-point k-mesh for the density and further k-points of its own for the field's response): 20 s on 16 vCPUs (AMD EPYC).", "r²SCAN+rVV10 single point with band energies, 3 runs (10 atoms, 32 k-points): from 8 s (bands at 3 k-points) to 16 s (bands at 49 k-points) on 4 vCPUs (AMD EPYC), summing to 35 s.", "Together these used 16 vCPU-minutes."]}}